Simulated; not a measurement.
{"formula": "LaRu2Zn2B", "space_group": "P4/mmm", "property": "relaxed structure and formation energy", "method": {"name": "r²SCAN", "program": "dft", "known_error": "On alloys and other crystals with few anions or none in our tests, it missed measured formation enthalpies by 0.05 eV per atom and volumes by 1.5% on average. Its competing phases and elements may have used one too. Put on one zero, their energies agreed within 0.13 meV per atom in nine of ten, but about one magnetic run in fifty ended in another state."}, "notes": ["A learned potential took the relaxation's first steps, and DFT finished it. No distortion of lower symmetry was looked for, except any that an order of spins or orbitals brings, so the crystal may be unstable against one.", "The hull is built from a list of measured and predicted phases of these elements, in the same method. Most of those were relaxed by a learned potential and then loosely by DFT, which in a few left the potential's cell as it was.", "In our tests the cohesive energies of 22 transition metals missed by 0.4 eV per atom on average, and a compound carries its elements' errors in proportion.", "The states at the Fermi level are averaged over about 0.1 eV.", "Our list of phases has no other structure of this formula, so none was compared."], "values": {"formation_energy_eV_per_atom": -0.419, "energy_above_hull_meV_per_atom": 0, "cohesive_energy_eV_per_atom": 4.7, "band_gap_eV": 0.0, "states_at_fermi_level_per_eV_per_atom": 0.44, "unenhanced_sommerfeld_coefficient_mJ_per_K2_per_mol_of_atoms": 1.03, "density_g_per_cm3": 8.17, "volume_Å3_per_atom": 16.34, "magnetic_order": "none", "dimensions_of_bonding": 3, "is_polar": false, "nearest_neighbours_Å": {"Ru–B": 2.1, "Ru–Zn": 2.56, "La–B": 2.78}, "neighbours": {"La": "2 B at 2.78 Å (180° apart), 8 Zn at 3.25 Å and 8 Ru at 3.48 Å", "Ru": "2 B at 2.10 Å (180° apart), 4 Zn at 2.56 Å, 4 Ru at 2.97 Å and 4 La at 3.48 Å", "Zn": "4 Ru at 2.56 Å, 1 Zn at 2.61 Å and 4 La at 3.25 Å [1 more Zn at 2.94 Å]", "B": "4 Ru at 2.10 Å and 2 La at 2.78 Å [BRu₄La₂ octahedron]"}, "lowest_mixture_of_other_formulas": [{"formula": "LaRu2B2", "space_group": "Fddd", "share_of_atoms": 0.417, "formation_energy_eV_per_atom": -0.593, "structure_is_by_analogy": true}, {"formula": "LaRuZn2", "space_group": "Pnma", "share_of_atoms": 0.333, "formation_energy_eV_per_atom": -0.367, "structure_is_by_analogy": true}, {"formula": "RuZn3", "space_group": "I4/mmm", "share_of_atoms": 0.222, "formation_energy_eV_per_atom": -0.175, "structure_is_from": "the Materials Project"}, {"formula": "Ru", "share_of_atoms": 0.028}], "energy_above_that_mixture_meV_per_atom": -11}, "structure": {"cell": {"a": 4.203, "c": 5.55}, "sites": [["La", "1a", 0, 0, 0], ["Ru", "2e", 0, 0.5, 0.5], ["Zn", "2h", 0.5, 0.5, 0.2355], ["B", "1b", 0, 0, 0.5]], "relaxed_in": "r²SCAN", "before_relaxation": {"source": "a calculated one, made by putting other elements into a structure from the Materials Project or the Crystallography Open Database and relaxing it with the learned potential PET-OMat", "space_group": "P4/mmm", "cell": {"a": 4.225, "c": 5.604}, "sites": [["La", "1a", 0, 0, 0], ["Ru", "2e", 0, 0.5, 0.5], ["Zn", "2h", 0.5, 0.5, 0.2336], ["B", "1b", 0, 0, 0.5]]}}, "notes_on_the_results": {"notes": ["The formation energy is relative to double hcp La, hcp Ru, hcp Zn and α-rhombohedral B.", "No lower state came from starting with parallel or opposed spins."]}, "run_times": {"relaxation_and_ground_state": ["The learned potential PET-MAD, first guess at the structure, which DFT may not use (6 atoms): 14 s on 4 vCPUs (AMD EPYC).", "r²SCAN single point, 13 runs: from 7 s (6 atoms, 360 k-points, light settings) to 22 s (12 atoms, 180 k-points, spin-polarised, light settings) on 4 vCPUs (AMD EPYC), summing to 2.8 min.", "r²SCAN relaxation (6 atoms, 392 k-points, 5 steps): 14 s on 4 vCPUs (AMD EPYC).", "r²SCAN single point with band energies (6 atoms, 490 k-points, bands at 207 k-points): 12 s on 4 vCPUs (AMD EPYC).", "Together these used 14 vCPU-minutes."]}}